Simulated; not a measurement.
{"formula": "Hf4CuGe4", "space_group": "C2/m", "property": "Bader charges", "method": {"name": "r²SCAN, with Bader's analysis of the density", "program": "our DFT code", "known_error": "In our tests on over 100 crystals, our DFT code's and VASP's mean charges of an element differed by 0.01 e in the median, and by about 0.3 e at most, in perchlorates, where our DFT code's match a calculation with all the electrons."}, "notes": ["Sites are numbered by element in the order of the structure's list, and are given only where an element's atoms differ by 0.05 e or more.", "A Bader charge is not an oxidation state: in a salt it's usually smaller, and in an alloy it also counts how the atoms share the space.", "Our own script averages the atoms' charges, and gives any maximum of the density on a bond between two like atoms of a non-metal or metalloid to those atoms.", "Electrons between the atoms, as in an electride, count as an atom's unless the density has a maximum there.", "The values leave out spin–orbit coupling."], "values": {"mean_charges_e": {"Hf": 1.4, "Cu": -0.39, "Ge": -1.3}, "charges_of_unlike_sites_e": {"Ge1": -1.37, "Ge2": -1.23}, "mean_basin_volumes_Å3": {"Hf": 15.2, "Cu": 14.4, "Ge": 20.3}}, "structure": {"cell": {"a": 9.851, "b": 3.803, "c": 8.926, "beta": 110.64}, "sites": [["Hf", "4i", 0.1023, 0, 0.3797], ["Hf", "4i", 0.2477, 0, 0.8455], ["Cu", "2a", 0, 0, 0], ["Ge", "4i", 0.3738, 0, 0.388], ["Ge", "4i", 0.4625, 0, 0.1498]], "relaxed_in": "r²SCAN", "starting_structure": "a calculated one, made by putting other elements into a structure from the Materials Project or the Crystallography Open Database and relaxing it with the learned potential PET-OMat"}, "ground_state": {"method": "r²SCAN", "program": "our DFT code", "energy_above_hull_meV_per_atom": 19, "magnetic_order": "none"}, "run_times": {"this_property": ["Our DFT code, r²SCAN single point with Bader charges (9 atoms, 675 k-points): 35 s on 16 vCPUs (Intel Xeon)."]}}